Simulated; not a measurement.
{"formula": "Cu7Ag", "space_group": "Cmmm", "property": "optical response and colour of a metal", "method": {"name": "r²SCAN", "program": "dft", "known_error": "In our tests on 21 metals, its reflectance near 633 nm missed the measured one by 4 percentage points in the median, but by 19 to 28 in copper, TiN and AuAl₂, and in an earlier test by 38 in VN."}, "notes": ["The spectrum is that of independent particles, without local fields or spin–orbit coupling. The free electrons' damping isn't calculated, but taken as 0.1 eV. The transitions between bands are smeared by 0.1 eV, and their lifetimes, which would smooth peaks and dips, are left out.", "A reflectance is a flat surface's at normal incidence, and the colour is that of its mirror reflection in daylight. They and ε are means over polarisations. The film is free-standing and has that mean ε, and the sunlight is AM1.5G. The sphere is far smaller than the wavelength, and a value for a range is a mean over photon energy.", "r²SCAN puts the filled d bands of Cu too high, so any transitions from them begin too low, in a true metal by some tenths of an eV.", "The lowest plasmon is taken as the first energy at which ε₁ rises through zero with an ε₂ under 2, or under 5 if that zero is sharp."], "values": {"unscreened_plasma_energy_of_free_electrons_eV": 8.52, "least_unscreened_plasma_energy_over_polarisations_eV": 8.36, "polarisation_of_plasmon_and_onset": "none, as they are those of the mean ε", "lowest_plasmon_eV": null, "interband_onset_eV": null, "reflectance_percent": {"450 nm": 57, "550 nm": 67, "633 nm": 73, "650 nm": 75}, "permittivity_at_633_nm": {"ε1": -11, "ε2": 7.7}, "interband_ε2": {"0.5 eV": 24, "0.75 eV": 5.2, "1 eV": 2.0, "1.25 eV": 1.0, "1.5 eV": 0.64, "2 eV": 7.0, "3 eV": 6.5, "5 eV": 6.4}, "plasmonic_quality_−ε1/ε2_at_633_nm": 1.4, "colour_CIELAB": {"L*": 85, "a*": 1, "b*": 9, "C*": 9}, "sunlight_absorbed_by_an_opaque_piece_percent": 19, "daylight_through_a_10_nm_film_percent": 41, "width_of_hyperbolic_range_eV": 0.0, "absorption_of_a_small_sphere_in_water_um2_per_um3": {"400 to 700 nm": 29, "700 to 1350 nm": 1.1}, "mean_interband_ε2_from_800_to_2500_nm": 4.2}, "structure": {"cell": {"a": 7.143, "b": 10.441, "c": 2.622}, "sites": [["Cu", "2a", 0, 0, 0], ["Cu", "4i", 0, 0.2505, 0], ["Cu", "8q", 0.2366, 0.1296, 0.5], ["Ag", "2b", 0.5, 0, 0]], "relaxed_in": "r²SCAN", "starting_structure": "a calculated one from the Open Quantum Materials Database"}, "ground_state": {"method": "r²SCAN", "program": "dft", "energy_above_hull_meV_per_atom": 60, "magnetic_order": "none"}, "notes_on_the_results": {"notes": ["The free electrons' plasma energy is 8.52 eV (8.4 along a, 8.5 along b and 8.7 along c). The mean ε₁ first rises through zero at 9.16 eV, but with an ε₂ of 2.1 that is too damped to count as a plasmon. With such a loss a zero counts only if its width is under a fifth of its energy, and this one's width is more than that energy. The mean ε has no plasmon up to 22 eV.", "Up to 8 eV, the mean ε₂ of the transitions between bands has local peaks of 7.4 at 2.2 eV and 6.9 at 4.8 eV. It is already over 1 at 0.3 eV, the lowest energy that is looked at, so no onset is given. But it falls under 1 higher up. Counting only energies below 5 eV, it stays there longest from 1.26 eV, and that stretch ends at 1.62 eV.", "At 633 nm, depending on the polarisation, it reflects 71% along a, 73% along b and 73% along c, a contrast of 2 points.", "The absorption of a small sphere of it in water has no strong, clear peak between 0.5 and 5 eV, but rises to 79 μm² per μm³ by 5 eV. The sphere's plasmon needs ε₁ near −3.5 and a small ε₂.", "The remaining notes are on the crystal's structure and ground state.", "Another structure of this formula, one from OQMD in space group Pmmm, lies 9 meV per atom below the crystal."]}, "run_times": {"this_property": ["r²SCAN single point with independent-particle optics (8 atoms, 576 k-points, 288-point k-mesh for the optics, 111 bands, k·p interpolation between the k-points): 2.2 min on 4 vCPUs (AMD EPYC)."]}}